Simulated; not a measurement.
{"formula": "HfTaIr", "space_group": "Pmmn", "property": "optical response and colour of a metal", "method": {"name": "r²SCAN", "program": "dft", "known_error": "In our tests on 21 metals, its reflectance near 633 nm missed the measured one by 4 percentage points in the median, but by 19 to 28 in copper, TiN and AuAl₂, and in an earlier test by 38 in VN."}, "notes": ["The spectrum is that of independent particles, without local fields or spin–orbit coupling. The free electrons' damping isn't calculated, but taken as 0.1 eV. The transitions between bands are smeared by 0.1 eV, and their lifetimes, which would smooth peaks and dips, are left out.", "A reflectance is a flat surface's at normal incidence, and the colour is that of its mirror reflection in daylight. They and ε are means over polarisations. The film is free-standing and has that mean ε, and the sunlight is AM1.5G. The sphere is far smaller than the wavelength, and a value for a range is a mean over photon energy.", "The lowest plasmon is taken as the first energy at which ε₁ rises through zero with an ε₂ under 2, or under 5 if that zero is sharp. The strongest peak of energy loss can lie far higher. Over 8 eV ε₁ often grazes zero, so the plasmon can be many eV wide, and another zero could have counted. Its energy hasn't been tested against measurement."], "values": {"unscreened_plasma_energy_of_free_electrons_eV": 4.36, "least_unscreened_plasma_energy_over_polarisations_eV": 2.86, "polarisation_of_plasmon_and_onset": "along a", "lowest_plasmon_eV": 15.11, "interband_onset_eV": null, "reflectance_percent": {"450 nm": 49, "550 nm": 54, "633 nm": 56, "650 nm": 57}, "permittivity_at_633_nm": {"ε1": -1.6, "ε2": 21}, "interband_ε2": {"0.5 eV": 72, "0.75 eV": 56, "1 eV": 42, "1.25 eV": 41, "1.5 eV": 31, "2 eV": 21, "3 eV": 15, "5 eV": 12}, "plasmonic_quality_−ε1/ε2_at_633_nm": 0.08, "colour_CIELAB": {"L*": 78, "a*": 2, "b*": 5, "C*": 5}, "sunlight_absorbed_by_an_opaque_piece_percent": 39, "daylight_through_a_10_nm_film_percent": 24, "width_of_hyperbolic_range_eV": 0.0, "absorption_of_a_small_sphere_in_water_um2_per_um3": {"400 to 700 nm": 14, "700 to 1350 nm": 4.1}, "mean_interband_ε2_from_800_to_2500_nm": 47}, "structure": {"origin_choice": 2, "cell": {"a": 3.221, "b": 4.436, "c": 7.62}, "sites": [["Hf", "2a", 0.25, 0.25, 0.1452], ["Ta", "2b", 0.25, 0.75, 0.4923], ["Ir", "2a", 0.25, 0.25, 0.7852]], "relaxed_in": "r²SCAN", "starting_structure": "a calculated one from the Alexandria database"}, "ground_state": {"method": "r²SCAN", "program": "dft", "energy_above_hull_meV_per_atom": 95, "magnetic_order": "none"}, "notes_on_the_results": {"notes": ["The free electrons' plasma energy is 4.36 eV (5.3 along a, 4.5 along b and 2.9 along c). The plasmon is given for light polarised along a, where the crystal conducts best. That polarisation's ε₁ first rises through zero at 2.42 eV, but with an ε₂ of 20 that is too damped to count as a plasmon. The lowest zero that is sharp, or has little loss, is the plasmon at 15.11 eV.", "For light polarised along a, the ε₂ of the transitions between bands is already over 1 at 0.3 eV, the lowest energy that is looked at, so no onset is given. A clear window, in which it stays under 1 just above the plasmon, is looked for only where the plasmon lies under 5 eV.", "At 633 nm, by axis, ε is −3.5 + 22i along a, −4.3 + 19i along b and 2.9 + 21i along c. Depending on the polarisation, it reflects 58% along a, 57% along b and 52% along c, a contrast of 6 points.", "The absorption of a small sphere of it in water has no strong, clear peak between 0.5 and 5 eV, but rises to 44 μm² per μm³ by 5 eV. The sphere's plasmon needs ε₁ near −3.5 and a small ε₂.", "From 3.93 eV to 5.35 eV, ε₁ is negative for one polarisation and positive for another, and that is the widest of several such stretches. But to count as hyperbolic it has to be larger in size than ε₂ in both, and no such range is 0.05 eV wide. Within that stretch it comes nearest at 4.42 eV, where ε is −1.5 + 12i along a, 1.8 + 14i along b and 0.28 + 21i along c."]}, "run_times": {"this_property": ["r²SCAN single point with independent-particle optics (6 atoms, 504 k-points, 252-point k-mesh for the optics, 121 bands, k·p interpolation between the k-points): 2.0 min on 4 vCPUs (Intel Xeon)."]}}